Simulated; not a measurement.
{"formula": "La2ScAlO6", "space_group": "P2_1/c", "property": "point defect", "of": {"defect": "Si on Al's site"}, "method": {"name": "DD-RSH-CAM supercell at one k-point, with the atoms held where r²SCAN left them after a search in PBEsol, and corrected for its size", "program": "VASP 6.6.1, with our DFT code for the band gap and the permittivities, and pydefect 0.10.1 for the correction", "known_error": "Seventeen donors' levels were 0.19 eV from measured ones on average, but the six deeper than 0.1 eV were 0.4 off and the worst 1.7."}, "notes": ["Charges from +1 to −1 were calculated, in a supercell of 80 atoms whose images lie 11.1 Å apart. There, at one mean-value k-point, away from Γ, VASP relaxed ten defect structures with PBEsol, and then, with r²SCAN, the best at each charge that the defect held. A relaxation stops, often at its first step in the second functional, once it is predicted to gain under 4 meV more in the first or 8 meV in the second, and that gain is counted. One that runs out of steps may have up to 50 meV left. The size correction (after Kumagai and Oba) uses a static permittivity of 26 to 30 by axis.", "Only the nearest neighbours are listed, so longer bonds may be left out.", "In our tests on nine oxides of Zn, Cd or main-group metals, DD-RSH-CAM's gap was always wider than the measured one, by 0.7 eV on average. So this gap may be too wide, and levels may lie nearer one edge or both than is given.", "The remaining notes are on the crystal's structure and ground state.", "The gap in r²SCAN is typically 20 to 30% too narrow, by our tests."], "caution": "Some of these results are doubtful; see the notes after them.", "structure": {"cell": {"a": 5.555, "b": 5.548, "c": 9.593, "beta": 125.12}, "sites": [["La", "4e", 0.257, 0.0227, 0.7509], ["Sc", "2a", 0, 0, 0], ["Al", "2d", 0.5, 0, 0.5], ["O", "4e", 0.1869, 0.0118, 0.2605], ["O", "4e", 0.2743, 0.7136, 0.0391], ["O", "4e", 0.3273, 0.2322, 0.0394]], "relaxed_in": "r²SCAN", "starting_structure": "a calculated one from the Alexandria database"}, "values": {"host_band_gap_eV": 6.93, "stable_charges": [1, 0], "further_charges_may_be_stable": true, "transition_levels": [{"charges": "+1/0", "above_valence_band_eV": null, "below_conduction_band_eV": null}]}, "ground_state": {"method": "r²SCAN", "program": "our DFT code", "energy_above_hull_meV_per_atom": 17, "magnetic_order": "none"}, "notes_on_the_results": {"notes": ["VASP then ran DD-RSH-CAM on two of the defect's structures and on the perfect cell, with the atoms held. Those are the states that were stable in r²SCAN or might become so, and the hybrid hasn't tested any other charge. The valence-band top is the perfect cell's highest level, moved by r²SCAN's step from its k-point to the true top, and the gap of 6.9 eV is DD-RSH-CAM's by our DFT code. DD-RSH-CAM's share of exact exchange falls from 100% at short range to 22% at long range, which is the inverse of the crystal's electronic permittivity, and is half way between at 0.3 Å.", "As the Fermi level rises through the gap, the defect's charge goes from +1 to 0. (+1/0) isn't settled: at a charge of 0, the study in r²SCAN, with self-interaction taken out, traps its electron, and the hybrid binds it less than that study does, and by under 0.6 eV if at all, on a structure from that study. It isn't known whether the defect can turn negative.", "Counting from the valence-band top, the study from r²SCAN's energies, in HSE06's gap of 5.9 eV, has (+1/0) at 5.03 eV. That puts (+1/0) 0.88 eV below HSE06's conduction-band bottom. That study's energy at a charge of 0 isn't plain r²SCAN's, whose self-interaction tends to spread a carrier. The trapped electron's energy is taken from its orbital, as calculated in the same structure without that carrier.", "At a charge of +1, it has 6 O at 1.82 Å, where Al had 6 O at 1.92 Å.", "With self-interaction taken out, the study in r²SCAN traps an electron 0.88 eV from the conduction-band bottom, at a charge of 0. Methods can differ by half an eV or more on such a carrier, even on one structure.", "Much of the conduction-band bottom lies on La, whose 4f levels r²SCAN misplaces, so the defect's levels are less sure than usual. At a charge of −1 the extra electrons spread widely from each of the search's usual starting structures that settled in PBEsol, whose conduction band lies too low. So four distorted starting structures were relaxed again at a k-point where that band lies 0.10 eV higher. None gave a settled structure with those electrons localised in the gap. A DX centre isn't ruled out.", "These further numbers aren't settled. A state at a charge of 0 isn't counted, since a carrier is bound less than in r²SCAN with its self-interaction taken out. If it is counted, then by DD-RSH-CAM's own states, at +1 and 0, (+1/0) lies 0.11 eV below the conduction-band bottom. The energy of so spread an electron depends on the cell. At its one k-point, the perfect crystal's lowest empty level lies 0.30 eV above the conduction-band bottom, and the electron gains up to 0.40 eV by exchange with itself.", "No starting structure put a second electron into the first one's distortion, so a state with two may lie lower than any here, which would deepen its level or add one."]}, "run_times": {"this_property": ["Our DFT code, r²SCAN DFPT permittivity and Born charges with their ground state (20 atoms, 36 k-points, further k-points of its own for the field's response): 17 s on 16 vCPUs (AMD EPYC).", "Our DFT code, RPA@r²SCAN dielectric matrix at one q-point with its ground state (20 atoms, 2 k-points, 1,009 empty bands, 150 eV screening cutoff): 28 s on 16 vCPUs (Intel Xeon).", "Our DFT code, DD-RSH-CAM single point (20 atoms, 24 k-points): 37 s on 16 vCPUs (AMD EPYC).", "Our DFT code, DD-RSH-CAM's screened stand-in single point with band energies (20 atoms, 24 k-points, bands at 4 k-points): 59 s on 16 vCPUs (AMD EPYC).", "Our DFT code, r²SCAN single point (20 atoms, 36 k-points): 9 s on 4 vCPUs (Intel Xeon).", "Our DFT code, HSE06 single point with band energies (20 atoms, 24 k-points, bands at 4 k-points): 1.7 min on 16 vCPUs (AMD EPYC).", "Our DFT code, r²SCAN single point with band energies (20 atoms, 72 k-points, bands at 4 k-points): 17 s on 4 vCPUs (Intel Xeon).", "Our DFT code, r²SCAN DFPT Γ-point phonons, permittivity and Born charges with their ground state (20 atoms, 36 k-points, further k-points of its own for the field's response): 44 s on 16 vCPUs (AMD EPYC).", "pydefect, finite-size charge corrections, 16 runs: 2 to 4 s each on 4 vCPUs, summing to 39 s.", "Its runs, timed or not, include those on the perfect crystal, and the semilocal search for the defect's structures."]}}